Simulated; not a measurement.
{"formula": "CsScGeSe3", "space_group": "P2_1/m", "property": "spin–orbit splittings at the band edges", "method": {"name": "r²SCAN with spin–orbit coupling", "program": "dft", "known_error": "In our tests on 11 semiconductors with no atom heavier than tellurium, r²SCAN's split-off energies were typically 5% under the measured ones (in Carrier and Wei, arXiv:cond-mat/0403409), while its gaps are usually too narrow, and its spin splittings have had only one test against measurement (Sakano et al., arXiv:1205.3005)."}, "notes": ["The bands, and so the gap, were made self-consistent with spin–orbit coupling, with no atom moved.", "The crystal has an inversion, which with time reversal keeps every level twofold, so no band's spins are split.", "Coordinates of k are in the reciprocal axes of the conventional cell.", "The remaining notes are on the crystal's structure and ground state.", "The gap in r²SCAN+rVV10 is typically 20 to 30% too narrow, by our tests."], "structure": {"cell": {"a": 8.997, "b": 3.91, "c": 11.1, "beta": 113.91}, "sites": [["Cs", "2e", 0.2234, 0.25, 0.2698], ["Sc", "2e", 0.626, 0.25, 0.1526], ["Ge", "2e", 0.1278, 0.25, 0.559], ["Se", "2e", 0.1396, 0.25, 0.782], ["Se", "2e", 0.5976, 0.25, 0.9046], ["Se", "2e", 0.6695, 0.25, 0.4136]], "relaxed_in": "r²SCAN+rVV10", "starting_structure": "a calculated one from the Open Quantum Materials Database"}, "values": {"r²SCAN_gap_without_the_coupling_eV": 1.24, "r²SCAN_gap_with_the_coupling_eV": 1.22, "valence_top_at": "near k = (0, 0.08, 0.01)", "conduction_bottom_at": "Γ", "valence_spin_splitting_meV": 0, "valence_spin_splitting_coefficient_α_eV_Å": 0, "conduction_spin_splitting_meV": 0, "conduction_spin_splitting_coefficient_α_eV_Å": 0}, "ground_state": {"method": "r²SCAN+rVV10", "program": "dft", "energy_above_hull_meV_per_atom": 11, "magnetic_order": "none"}, "notes_on_the_results": {"notes": ["Without the coupling, neither edge is a threefold level that lies clear of the other bands, so no split-off energy is given."]}, "run_times": {"this_property": ["r²SCAN single point, 2 runs (12 atoms): 5 s (30 k-points) and 29 s (120 k-points) on 4 vCPUs (AMD EPYC).", "r²SCAN single point with band energies (12 atoms, 30 k-points, bands at 68 k-points): 11 s on 16 vCPUs (AMD EPYC).", "r²SCAN single point with band energies, 3 runs (12 atoms, 30 k-points): from 15 s to 17 s (both of those: bands at 15 k-points) on 4 vCPUs (AMD EPYC), summing to 48 s.", "r²SCAN+SOC single point with band energies (12 atoms, 30 k-points, with a search for the band edges over many further k-points): 15 s on 16 vCPUs (AMD EPYC).", "Together these used 12 vCPU-minutes."]}}